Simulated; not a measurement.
{"formula": "GaSiF5", "space_group": "Immm", "property": "spin–orbit splittings at the band edges", "method": {"name": "r²SCAN with spin–orbit coupling", "program": "dft", "known_error": "In our tests on 11 semiconductors with no atom heavier than tellurium, r²SCAN's split-off energies were typically 5% under the measured ones (in Carrier and Wei, arXiv:cond-mat/0403409), while its gaps are usually too narrow, and its spin splittings have had only one test against measurement (Sakano et al., arXiv:1205.3005)."}, "notes": ["The bands, and so the gap, were made self-consistent with spin–orbit coupling, with no atom moved.", "The crystal has an inversion, which with time reversal keeps every level twofold, so no band's spins are split.", "Coordinates of k are in the reciprocal axes of the conventional cell.", "The remaining notes are on the crystal's structure and ground state.", "The gap of a halide in r²SCAN is typically 25 to 35% too narrow, by our tests."], "structure": {"cell": {"a": 3.575, "b": 7.304, "c": 8.301}, "sites": [["Ga", "2a", 0, 0, 0], ["Si", "2c", 0.5, 0.5, 0], ["F", "2d", 0.5, 0, 0.5], ["F", "4h", 0, 0.2283, 0.5], ["F", "4i", 0, 0, 0.3013]], "relaxed_in": "r²SCAN", "starting_structure": "a calculated one from the Alexandria database"}, "values": {"r²SCAN_gap_without_the_coupling_eV": 4.21, "r²SCAN_gap_with_the_coupling_eV": 4.21, "valence_top_at": "zone-boundary point k = (0.5, 0.5, 0)", "conduction_bottom_at": "zone-boundary point k = (0.5, 0, 0.5)", "valence_spin_splitting_meV": 0, "valence_spin_splitting_coefficient_α_eV_Å": 0, "conduction_spin_splitting_meV": 0, "conduction_spin_splitting_coefficient_α_eV_Å": 0}, "ground_state": {"method": "r²SCAN", "program": "dft", "energy_above_hull_meV_per_atom": 131, "magnetic_order": "none"}, "notes_on_the_results": {"notes": ["Without the coupling, neither edge is a threefold level that lies clear of the other bands, so no split-off energy is given."]}, "run_times": {"this_property": ["r²SCAN+SOC single point with band energies (7 atoms, 80 k-points, with a search for the band edges over many further k-points): 8 s on 16 vCPUs (AMD EPYC)."]}}